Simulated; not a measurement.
{"formula": "Sc2Mg2Fe", "space_group": "I4/mmm", "property": "altermagnetism and spin splitting", "method": {"name": "r²SCAN", "program": "dft", "known_error": "Its classing of a given order agreed with a second analysis for all 137 antiferromagnets in our tests, so it is as sure as the calculated order and structure."}, "notes": ["The remaining notes are on the crystal's structure and ground state.", "r²SCAN puts the magnetic metals Cr, Fe and Co too low in energy beside many of their compounds, so one that has been made can seem unstable, most of all where that element is among its competing phases.", "r²SCAN can give a metal moments that are too large, or that the real one lacks, and can choose the wrong order."], "structure": {"cell": {"a": 3.238, "c": 19.681}, "sites": [["Sc", "4e", 0, 0, 0.4215], ["Mg", "4e", 0, 0, 0.1963], ["Fe", "2a", 0, 0, 0]], "relaxed_in": "r²SCAN", "starting_structure": "a calculated one from the Alexandria database"}, "values": {"is_altermagnet": false, "largest_spin_moment_within_a_sphere_μB": 2.37}, "ground_state": {"method": "r²SCAN", "program": "dft", "energy_above_hull_meV_per_atom": 31, "magnetic_order": "antiferromagnetic"}, "notes_on_the_results": {"notes": ["In the calculated order, spins are parallel out to 9.71 Å, and opposed in all of the Fe–Fe pairs at 10.10 Å and in none at 10.24 Å. The real crystal's pattern can be another.", "It isn't an altermagnet, since a translation takes one spin's atoms to the other's, which makes the two spins' bands the same at every k-point. None of the orders that were searched is one."]}}